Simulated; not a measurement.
{"formula": "Mn5Ge3B", "space_group": "P6_3/mcm", "property": "magnetic moments under pressure", "method": {"name": "r²SCAN, from cells of slightly less and more volume with the shape and atoms relaxed, at 0 K", "program": "dft", "known_error": "In our tests of r²SCAN on three strongly magnetic metals, the net moment's fall with pressure was within 12% of the measured one in two of them, but three times too small in YFe₂, and in 29 crystals whose d ln m/d ln V was 1 or more, another meta-GGA found no magnetic order in half, and typically differed by a factor of two in the rest."}, "notes": ["r²SCAN can give V, Cr or Mn moments that are too large, or that the real metal lacks, and may then make it far too soft. In one test, on ten metals in which a third or more of the atoms were of those elements and had at least 1 μB, three bulk moduli were 24 to 43% below the measured ones, and the rest within 18%.", "The remaining notes are on the crystal's structure and ground state.", "r²SCAN can give a metal moments that are too large, or that the real one lacks, and can choose the wrong order."], "structure": {"cell": {"a": 7.203, "c": 4.967}, "sites": [["Mn", "4d", "1/3", "2/3", 0], ["Mn", "6g", 0.2382, 0, 0.25], ["Ge", "6g", 0.5979, 0, 0.25], ["B", "2b", 0, 0, 0]], "relaxed_in": "r²SCAN", "starting_structure": "a guess, made by putting other elements into another crystal's structure, and relaxing or resizing it with learned potentials"}, "values": {"log_moment_slope_with_log_volume": 0.84, "hydrostatic_bulk_modulus_GPa": 136}, "ground_state": {"method": "r²SCAN", "program": "dft", "energy_above_hull_meV_per_atom": 60, "magnetic_order": "ferromagnetic"}, "notes_on_the_results": {"notes": ["With 2% less and more volume (steps of 0.02 in ln V), and the shape and atoms relaxed, in the same magnetic order, the pressure changes by +2.95 and −2.50 GPa, which is a bulk modulus of 136 GPa. Each 1% of volume changes a by 0.32% and c by 0.36%.", "The integral of the spin density's size, which is 1.77 μB per atom, changes by −1.60% when squeezed and by +1.75% when stretched, so d ln m/d ln V is 0.84. The net moment changes by −0.149 and +0.182 μB per formula unit."]}, "run_times": {"this_property": ["r²SCAN relaxation in a fixed cell, 5 runs (18 atoms, 490 k-points, spin-polarised): from 22 s (3 steps) to 42 s (4 steps) on 16 vCPUs (AMD EPYC), summing to 2.4 min."]}}